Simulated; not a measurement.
{"material": "amorphous Si₆₇N₁₇H₁₆ at 2.361 g/cm³", "nominal_atomic_percent": {"H": 16.0, "N": 17.0, "Si": 67.0}, "how_its_cells_were_made": "Learned potentials (NEPs) cooled 6 melts of about 115 atoms (starting temperature 2900 to 3200 K) at 6.4 to 400 K/ps, at the stated density. Of several coolings of each, the amorphous one of lowest energy was annealed by the learned potential PET-MAD. The amorphous ones were 6 from NEP89. VASP, in r²SCAN+rVV10 without spin, then relaxed each glass's atoms at 0 K. Springs hindered gas molecules from forming while it was hot. The density is an input. So fast a quench leaves far more dangling bonds than a real film has, and the composition may really crystallise or unmix.", "cell": "Number 2 of 6. One cell's values scatter about the glass's.", "atoms_in_the_cell": {"H": 19, "N": 19, "Si": 77}, "structure": {"method": "A learned potential's quench, last relaxed in r²SCAN+rVV10 by our DFT code.", "cubic_cell_side_angstrom": 11.985, "positions_angstrom": {"H": [[4.96, 4.31, 10.9], [3.55, 4.95, 2.32], [3.1, 5.27, 9.31], [5.45, 1.13, 0.68], [4.65, 8.74, 1.72], [0.78, 7.76, 2.73], [2.72, 2.85, 6.94], [4.18, 3.54, 0.64], [6.49, 10.11, 9.97], [2.13, 3.59, 10.9], [3.91, 6.24, 0.85], [9.7, 8.41, 4.57], [0.47, 2.14, 0.43], [6.46, 7.56, 10.08], [3.98, 7.43, 8.35], [5.12, 8.42, 10.87], [8.01, 1.01, 7.71], [11.79, 3.77, 3.19], [1.85, 5.41, 11.06]], "N": [[2.07, 2.94, 2.26], [2.14, 9.93, 3.6], [0.58, 10.14, 10.81], [2.88, 4.82, 8.43], [3.33, 6.38, 6.08], [4.28, 8.94, 11.11], [1.22, 0.1, 1.84], [2.24, 9.52, 0.94], [3.14, 6.89, 0.78], [4.4, 11.78, 10.69], [3.72, 2.23, 9.34], [1.77, 5.1, 4.17], [9.05, 1.69, 9.99], [3.93, 11.47, 1.79], [0.62, 7.54, 11.79], [5.47, 0.26, 8.17], [2.91, 1.47, 0.09], [6.23, 2.0, 10.41], [0.74, 5.31, 1.44]], "Si": [[2.99, 6.38, 4.35], [9.22, 8.27, 11.55], [0.54, 8.73, 5.84], [11.59, 3.57, 9.2], [4.21, 0.39, 0.34], [1.94, 0.69, 5.96], [10.62, 2.72, 7.32], [9.52, 10.19, 10.31], [0.97, 7.75, 8.08], [5.95, 0.97, 6.61], [7.37, 5.05, 7.64], [5.92, 4.45, 4.64], [9.72, 11.43, 5.21], [11.36, 5.99, 9.18], [1.68, 8.22, 3.82], [10.59, 11.28, 7.41], [5.33, 11.38, 2.89], [2.37, 10.79, 2.11], [5.28, 10.49, 8.11], [8.86, 9.2, 1.63], [11.03, 6.87, 11.37], [7.38, 6.9, 11.07], [4.93, 2.61, 3.7], [10.75, 9.47, 4.46], [3.67, 3.34, 7.99], [11.06, 9.74, 2.08], [4.99, 1.07, 9.61], [7.93, 4.91, 9.92], [5.8, 3.46, 6.86], [1.65, 6.24, 0.28], [9.74, 5.81, 3.28], [5.13, 6.27, 3.4], [0.89, 11.79, 7.95], [11.41, 11.48, 10.97], [6.76, 1.33, 3.19], [8.36, 2.39, 4.74], [2.13, 5.8, 7.21], [7.16, 10.71, 1.25], [10.52, 7.21, 7.4], [1.57, 9.94, 9.37], [9.04, 4.06, 6.33], [9.56, 9.32, 8.14], [11.51, 11.86, 1.33], [8.17, 7.39, 2.82], [9.35, 1.07, 8.37], [8.04, 0.88, 1.27], [0.7, 9.17, 0.28], [7.94, 4.19, 3.42], [9.64, 3.3, 10.41], [7.38, 10.85, 10.9], [4.37, 7.53, 6.9], [6.69, 7.21, 6.74], [1.13, 4.29, 2.76], [4.14, 9.77, 6.2], [10.14, 1.57, 1.93], [3.93, 10.22, 10.01], [4.18, 0.82, 5.0], [1.64, 1.66, 1.22], [0.5, 1.31, 9.71], [3.63, 8.54, 0.66], [2.06, 10.46, 5.28], [6.7, 6.27, 1.34], [0.17, 2.3, 5.6], [2.47, 2.2, 10.55], [10.41, 1.46, 4.24], [5.79, 9.88, 4.55], [10.56, 5.67, 5.5], [9.72, 3.54, 0.73], [7.66, 1.12, 10.89], [3.7, 3.5, 2.03], [10.97, 5.41, 1.24], [7.39, 11.16, 5.7], [7.4, 4.02, 1.14], [0.77, 4.66, 5.57], [6.29, 3.63, 11.01], [6.59, 7.71, 4.46], [7.33, 9.43, 7.4]]}}, "density": {"method": "It's an input.", "g_per_cm3": 2.36}, "pressure": {"method": "The static pressure at that density, in r²SCAN+rVV10 by our DFT code.", "known_error": "It was within 1.5 GPa of VASP's in 19 films. It depends on the quench, and isn't a prediction of a deposited film's stress.", "gpa": 0.9}, "thermal_conductivity": {"method": "Calculated by the harmonic theory of Allen and Feldman, in r²SCAN+rVV10 without spin, by our plane-wave PAW DFT code. That relaxed the cell's atoms again at its volume, to 0.003 eV/Å, and found its force constants by perturbation theory, at 500 eV and the k-point (¼, ¼, ¼). They were interpolated to 4×4×4 wavevectors, with the long-ranged forces of the Born charges. A mode's diffusivity sums its couplings to the others by the heat flux, and we gave that sum's delta function a Gaussian's standard deviation of 1.2 meV, which is four spacings of the lower half of the modes. The modes have Bose–Einstein statistics, and the structure is frozen at every temperature. Anharmonicity, the long free paths of sound waves, any electrons' heat and a film's interfaces are left out.", "known_error": "It failed its check, and can read far too low. For 17 films of silicon nitride, silicon and carbon at room temperature, it gave a median 0.7 of the measured value, and 0.4 to 1.0 for eight in ten. It told them apart no better than one constant does. Hydrogenated silicon came out at a third of the measured value, and a bulk diamond-like carbon at under a tenth. Three carbon films read 0.8 to 1.5 at room temperature, and 0.4 to 0.9 at 100 K.", "cautions": ["Some of these results are doubtful; see the notes after them."], "at_300_k_w_per_m_k": 0.688, "along_x_y_and_z_at_300_k_w_per_m_k": [0.615, 0.73, 0.719], "by_temperature_w_per_m_k": {"100 K": 0.393, "150 K": 0.527, "200 K": 0.607, "250 K": 0.656, "300 K": 0.688, "400 K": 0.725, "500 K": 0.745, "600 K": 0.756}, "notes_on_the_results": {"cautions": ["In this cell, halving or doubling the Gaussian changes the value at 100 K by 13%."]}}, "dielectric_response": {"method": "Perturbation theory in r²SCAN+rVV10 by our DFT code, on a shifted 2×2×2 mesh, with the ions' part from the harmonic modes at Γ. One soft mode can dominate that part in a cell.", "known_error": "These weren't checked against measurements, and defect levels in a quenched cell's gap can inflate them. In 16 cells the electronic constant was a median 7% above that of a method in VASP, and the static one 11%.", "electronic_dielectric_constant": 13.2, "static_dielectric_constant": 16.8, "mean_born_charges_e": {"H": -0.5, "N": -3.16, "Si": 0.91}}, "run_times": ["r²SCAN+rVV10 relaxation, perturbation theory with a field and Allen–Feldman sums in our DFT code (115 atoms): 1,102 s on 16 vCPUs (AMD EPYC)."]}